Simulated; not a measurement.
{"subject": "Diffusion of In along the Σ5 (310)[001] symmetric tilt boundary of Mo (bcc)", "series": ["Solutes and the host's own atoms diffusing along the Σ5 (310)[001] symmetric tilt boundary of Mo (bcc), in which the moving element changes", "Diffusion of In along grain boundaries of Mo (bcc), in which the boundary changes", "Diffusion of In along the Σ5 (310)[001] symmetric tilt boundary of metals, in which the host changes"], "method": "Plane-wave PAW r²SCAN, at a cutoff of 450 eV, with no spin–orbit coupling, zero-point energy, tunnelling or entropy. The periodic cell has 130 sites and one defect, 9.3 Å from its images. Its size is fixed, as are the atoms at its second boundary, 13.2 Å away. The perfect crystal's cell has 128 sites, and meshes that are about as dense. A learned potential proposed the defect's forms and the hops between them, some of several atoms at once, within about 4.5 Å of the boundary. An optimiser of ours then relaxed on r²SCAN's forces the forms that might be lowest, and the forms and saddles of the lowest routes, aiming at 0.03 eV/Å, on 5 k-points and with a Gaussian smearing of 0.25 eV. Those runs had no spin. It passed by those of the host's hops that the potential, corrected by the case's DFT results, put about 0.3 eV or more under their route's top. Hops in which atoms pass from site to site in a ring round the cell were left out. Each relaxed hop was traced from end to end, in steps that move no atom by more than about 1 Å, so a short one may have no points but its ends and its top. No frequencies were calculated. Each energy is a single point on 26 k-points, with a search for lower electronic states, extrapolated from a smearing of 0.15 eV. There the program solves a few k-points and interpolates to the rest, and the search's trials take a coarser mesh. The other methods are such single points on r²SCAN's deciding structures, on 26 k-points, scaled to their own volume of Mo: PBEsol (300 eV, lengths × 0.9932) and RPBE (300 eV, lengths × 1.008). Lengths, charges and moments are r²SCAN's. A route is a chain of hops that carries In on without end, at least partly along the named direction, and its migration barrier is its highest point over that defect's lowest form. A guest and its vacancy or extra atom travel together, within about half the cell's width, so routes on which they part are left out. Each activation energy counts from the lowest state in its own cell, so where the boundary binds the mover it can have a higher one than the crystal and still carry more. An activation energy adds the cost of forming that defect from the lowest state of In in the same cell, with the host's atoms taken from or given to the perfect crystal.", "known_errors": "In random cases without a gap, a second search, twice as hard and on another potential, changed the easiest direction's value by 0.03 eV on average (2% of the mean value), and by over 0.1 eV in 4 of 32, and the other direction's by 0.02 eV on average (1% of the mean value), and by over 0.1 eV in 3 of 32. In tests, mostly of metals' grain boundaries, a new search in a cell of about twice the area changed the easiest direction's value by 0.15 eV on average (8% of the mean value), and by over 0.1 eV in 7 of 12, and the other direction's by 0.13 eV on average (6% of the mean value), and by over 0.1 eV in 3 of 11. One ordered boundary or interface at 0 K isn't a real one, which is more disordered and has many routes.", "lab_check": "This sort missed its lab check, of activation energies in metals. Differences between guests in one metal were off by 0.41 eV, or 148% of their measured size. Differences between metals' self-diffusion were off by 0.50 eV, or 54% of their measured size. Most guests' measurements are of the triple product, which includes segregation, and were compared with the route's top over the guest in the perfect crystal. The median of three of our higher-energy boundaries stood for a polycrystal. Each was taken in its easiest direction, though a real polycrystal needs the harder ones too.", "clean_boundary": {"method": "r²SCAN", "crystal": "bcc", "sigma": 5, "disorientation_deg": 36.87, "energy_J_m2": 1.835, "excess_volume_A": 0.24, "work_of_separation_J_m2": 4.91, "roomiest_hole_radius_A": 2.19, "roomiest_hole_radius_in_the_bulk_A": 1.76, "repeat_in_coincidence_cells": 1, "found_by": "A search of 1,734 trials on interatomic potentials, ranked by the learned PET-MAD, varied the grains' slide, the boundary's number of atoms and its repeat, at the crystal's composition. r²SCAN relaxed the lowest candidates, and this is the lowest of those that ended soundly, or the simplest that ties with it."}, "doubts": ["Some of these results are doubtful; see the notes after them."], "in_the_perfect_crystal": [{"defect": "In on a site", "searched": {"PET-MAD": {"starts": 5, "forms": 1}, "r²SCAN": {"forms": 1}}, "forms": [{"form": "A", "In": {"neighbours_A": {"Mo": [2.8, 2.8, 2.81, 2.81, 2.81, 2.81, 2.81, 2.81, 3.13, 3.13, 3.13, 3.13, 3.13, 3.13]}, "next_atom_beyond_those_A": 4.47, "Voronoi_volume_A3": 16.6, "from_the_nearest_Mo_site_A": 0.0, "Bader_charge_e": -0.07}, "over_the_lowest_form_eV": {"r²SCAN": 0.0}}], "lowest_form_over_the_lowest_state_of_In_here_eV": {"r²SCAN": 0.0, "PBEsol": 0.0, "RPBE": 0.0}}, {"defect": "In in place of Mo, with one Mo vacancy", "searched": {"PET-MAD": {"starts": 25, "forms": 6, "paths": 13}, "r²SCAN": {"forms": 2, "paths": 2}}, "forms": [{"form": "A", "In": {"neighbours_A": {"Mo": [2.76, 2.76, 2.76, 2.87, 2.87, 2.87, 2.99, 3.0, 3.0, 3.02, 3.29, 3.29, 3.29]}, "next_atom_beyond_those_A": 4.21, "Voronoi_volume_A3": 18.7, "from_the_nearest_Mo_site_A": 0.28, "Bader_charge_e": -0.05}, "emptiest_Mo_site_before_it_was_emptied": {"neighbours_A": {"Mo": [2.73, 2.73, 2.73, 2.73, 2.73, 2.73, 2.73, 2.73, 3.15, 3.15, 3.15, 3.15, 3.15, 3.15]}, "next_atom_beyond_those_A": 4.46, "Voronoi_volume_A3": 15.6}, "nearest_atom_to_that_site_now_A": 2.45, "In_to_that_A": 2.45, "over_the_lowest_form_eV": {"r²SCAN": 0.0}}, {"form": "B", "In": {"neighbours_A": {"Mo": [2.8, 2.81, 2.81, 2.81, 2.81, 2.81, 2.82, 2.82, 3.12, 3.12, 3.12, 3.12, 3.15, 3.15]}, "next_atom_beyond_those_A": 4.45, "Voronoi_volume_A3": 16.6, "from_the_nearest_Mo_site_A": 0.02, "Bader_charge_e": -0.06}, "emptiest_Mo_site_before_it_was_emptied": {"neighbours_A": {"Mo": [2.73, 2.73, 2.73, 2.73, 2.73, 2.73, 2.73, 2.73, 3.15, 3.15, 3.15, 3.15, 3.15, 3.15]}, "next_atom_beyond_those_A": 4.46, "Voronoi_volume_A3": 15.6}, "nearest_atom_to_that_site_now_A": 2.68, "In_to_that_A": 4.44, "over_the_lowest_form_eV": {"r²SCAN": 0.57}}], "lowest_form_over_the_lowest_state_of_In_here_eV": {"r²SCAN": 2.49, "PBEsol": 2.42, "RPBE": 2.2}, "main_hops": [{"hop": 1, "between_forms": ["A", "A"], "atoms_that_move_A": [["In", 2.17]], "In_at_the_top": {"neighbours_A": {"Mo": [2.73, 2.73, 2.73, 2.73, 2.73, 2.73]}, "next_atom_beyond_those_A": 3.4, "Voronoi_volume_A3": 20.2, "Bader_charge_e": 0.03}, "top_over_its_two_ends_eV": {"r²SCAN": [0.55, 0.55]}, "top_over_the_lowest_form_eV": {"r²SCAN": 0.55}}, {"hop": 2, "between_forms": ["A", "B"], "atoms_that_move_A": [["Mo", 2.67]], "Mo_at_the_top": {"neighbours_A": {"Mo": [2.64, 2.66, 2.66, 2.7, 2.7, 2.76, 3.2, 3.2], "In": [3.07]}, "next_atom_beyond_those_A": 3.59, "Voronoi_volume_A3": 19.1, "Bader_charge_e": 0.11}, "top_over_its_two_ends_eV": {"r²SCAN": [1.62, 1.05]}, "top_over_the_lowest_form_eV": {"r²SCAN": 1.62}}], "lowest_route_in_any_direction": {"hops_in_a_repeat": 7, "repeat_A": 2.74, "highest_hop": 2, "migration_barrier_eV": {"r²SCAN": 1.62, "PBEsol": 1.52, "RPBE": 1.46}}}, {"defect": "In as an interstitial, or on a site beside an interstitial Mo atom", "not_calculated": "The learned potential put this defect's forms, and any routes that it found, over 1 eV above another's."}], "at_the_boundary": [{"defect": "In on a site", "searched": {"PET-MAD": {"starts": 21, "forms": 5}, "r²SCAN": {"forms": 1}}, "forms": [{"form": "A", "In": {"height_A": 0.0, "neighbours_A": {"Mo": [2.72, 2.72, 2.82, 2.82, 3.0, 3.01, 3.1, 3.1, 3.16, 3.16, 3.17, 3.17, 3.35, 3.35]}, "next_atom_beyond_those_A": 4.1, "Voronoi_volume_A3": 18.5, "from_the_nearest_Mo_site_A": 0.12, "Bader_charge_e": -0.07}, "over_the_lowest_form_eV": {"r²SCAN": 0.0}}], "lowest_form_over_the_lowest_state_of_In_here_eV": {"r²SCAN": 0.0, "PBEsol": 0.0, "RPBE": 0.0}}, {"defect": "In in place of Mo, with one Mo vacancy", "searched": {"PET-MAD": {"starts": 167, "forms": 164, "paths": 866}, "r²SCAN": {"forms": 17, "paths": 14, "further_tops_looked_at": 46}}, "forms": [{"form": "A", "In": {"height_A": 0.27, "neighbours_A": {"Mo": [2.84, 2.91, 2.93, 2.99, 3.06, 3.09, 3.09, 3.2, 3.35, 3.47, 3.48, 3.49, 3.59]}, "next_atom_beyond_those_A": 3.75, "Voronoi_volume_A3": 22.3, "from_the_nearest_Mo_site_A": 0.98, "Bader_charge_e": 0.1}, "emptiest_Mo_site_before_it_was_emptied": {"height_A": 1.19, "neighbours_A": {"Mo": [2.53, 2.63, 2.63, 2.64, 2.73, 2.77, 3.09, 3.09, 3.12, 3.15, 3.15, 3.2, 3.32]}, "next_atom_beyond_those_A": 3.95, "Voronoi_volume_A3": 16.4}, "nearest_atom_to_that_site_now_A": 1.58, "In_to_that_A": 1.58, "over_the_lowest_form_eV": {"r²SCAN": 0.0}}, {"form": "B", "In": {"height_A": 0.47, "neighbours_A": {"Mo": [2.85, 2.91, 3.02, 3.04, 3.06, 3.1, 3.1, 3.13, 3.14, 3.19, 3.2]}, "next_atom_beyond_those_A": 3.67, "Voronoi_volume_A3": 22.0, "from_the_nearest_Mo_site_A": 0.79, "Bader_charge_e": 0.03}, "emptiest_Mo_site_before_it_was_emptied": {"height_A": 2.11, "neighbours_A": {"Mo": [2.63, 2.64, 2.7, 2.72, 2.73, 2.74, 2.77, 2.99, 3.12, 3.15, 3.15, 3.15, 3.17]}, "next_atom_beyond_those_A": 3.95, "Voronoi_volume_A3": 16.0}, "nearest_atom_to_that_site_now_A": 1.9, "In_to_that_A": 1.9, "over_the_lowest_form_eV": {"r²SCAN": 0.5}}, {"form": "C", "In": {"height_A": 1.14, "neighbours_A": {"Mo": [2.62, 2.74, 2.75, 2.82, 2.82, 2.83, 3.05, 3.09, 3.11, 3.11, 3.12, 3.17]}, "next_atom_beyond_those_A": 3.87, "Voronoi_volume_A3": 17.9, "from_the_nearest_Mo_site_A": 0.08, "Bader_charge_e": -0.21}, "emptiest_Mo_site_before_it_was_emptied": {"height_A": 1.19, "neighbours_A": {"Mo": [2.53, 2.63, 2.63, 2.64, 2.73, 2.77, 3.09, 3.09, 3.12, 3.15, 3.15, 3.2, 3.32]}, "next_atom_beyond_those_A": 3.95, "Voronoi_volume_A3": 16.4}, "nearest_atom_to_that_site_now_A": 2.28, "In_to_that_A": 3.32, "over_the_lowest_form_eV": {"r²SCAN": 1.14}}, {"form": "D", "In": {"height_A": 1.18, "neighbours_A": {"Mo": [2.63, 2.75, 2.76, 2.8, 2.8, 2.81, 3.06, 3.06, 3.09, 3.2, 3.2, 3.43]}, "next_atom_beyond_those_A": 3.98, "Voronoi_volume_A3": 18.2, "from_the_nearest_Mo_site_A": 0.11, "Bader_charge_e": -0.2}, "emptiest_Mo_site_before_it_was_emptied": {"height_A": 1.19, "neighbours_A": {"Mo": [2.53, 2.63, 2.63, 2.64, 2.73, 2.77, 3.09, 3.09, 3.12, 3.15, 3.15, 3.2, 3.32]}, "next_atom_beyond_those_A": 3.95, "Voronoi_volume_A3": 16.4}, "nearest_atom_to_that_site_now_A": 2.23, "In_to_that_A": 3.04, "over_the_lowest_form_eV": {"r²SCAN": 1.14}}, {"form": "E", "In": {"height_A": 1.12, "neighbours_A": {"Mo": [2.64, 2.76, 2.76, 2.8, 2.84, 2.85, 3.11, 3.13, 3.14, 3.17, 3.19, 3.23]}, "next_atom_beyond_those_A": 3.85, "Voronoi_volume_A3": 18.5, "from_the_nearest_Mo_site_A": 0.09, "Bader_charge_e": -0.19}, "emptiest_Mo_site_before_it_was_emptied": {"height_A": 0.0, "neighbours_A": {"Mo": [2.63, 2.63, 2.63, 2.63, 2.99, 2.99, 3.09, 3.09, 3.15, 3.15, 3.2, 3.2, 3.29, 3.29]}, "next_atom_beyond_those_A": 4.19, "Voronoi_volume_A3": 17.3}, "nearest_atom_to_that_site_now_A": 2.53, "In_to_that_A": 3.09, "over_the_lowest_form_eV": {"r²SCAN": 1.52}}, {"form": "F", "In": {"height_A": 1.12, "neighbours_A": {"Mo": [2.64, 2.75, 2.77, 2.79, 2.81, 2.84, 3.1, 3.12, 3.14, 3.15, 3.16, 3.24, 3.28]}, "next_atom_beyond_those_A": 3.92, "Voronoi_volume_A3": 17.8, "from_the_nearest_Mo_site_A": 0.07, "Bader_charge_e": -0.14}, "emptiest_Mo_site_before_it_was_emptied": {"height_A": 2.11, "neighbours_A": {"Mo": [2.63, 2.64, 2.7, 2.72, 2.73, 2.74, 2.77, 2.99, 3.12, 3.15, 3.15, 3.15, 3.17]}, "next_atom_beyond_those_A": 3.95, "Voronoi_volume_A3": 16.0}, "nearest_atom_to_that_site_now_A": 2.43, "In_to_that_A": 4.47, "over_the_lowest_form_eV": {"r²SCAN": 1.6}}, {"form": "G", "In": {"height_A": 1.88, "neighbours_A": {"Mo": [2.76, 2.81, 2.82, 2.82, 2.89, 2.91, 2.95, 2.97, 3.0, 3.1, 3.15, 3.31, 3.31]}, "next_atom_beyond_those_A": 3.73, "Voronoi_volume_A3": 17.9, "from_the_nearest_Mo_site_A": 0.25, "Bader_charge_e": -0.14}, "emptiest_Mo_site_before_it_was_emptied": {"height_A": 2.11, "neighbours_A": {"Mo": [2.63, 2.64, 2.7, 2.72, 2.73, 2.74, 2.77, 2.99, 3.12, 3.15, 3.15, 3.15, 3.17]}, "next_atom_beyond_those_A": 3.95, "Voronoi_volume_A3": 16.0}, "nearest_atom_to_that_site_now_A": 1.99, "In_to_that_A": 4.69, "over_the_lowest_form_eV": {"r²SCAN": 1.67}}], "lowest_form_over_the_lowest_state_of_In_here_eV": {"r²SCAN": 1.11, "PBEsol": 1.03, "RPBE": 0.89}, "main_hops": [{"hop": 1, "between_forms": ["G", "B"], "atoms_that_move_A": [["Mo", 1.92], ["In", 1.66]], "In_at_the_top": {"height_A": 1.55, "neighbours_A": {"Mo": [2.79, 2.8, 2.85, 2.89, 2.93, 2.96, 3.02, 3.14, 3.22, 3.28, 3.31]}, "next_atom_beyond_those_A": 3.52, "Voronoi_volume_A3": 19.8, "Bader_charge_e": -0.06}, "top_over_its_two_ends_eV": {"r²SCAN": [0.2, 1.36]}, "top_over_the_lowest_form_eV": {"r²SCAN": 1.86}}, {"hop": 2, "between_forms": ["C", "C"], "atoms_that_move_A": [["In", 3.33]], "In_at_the_top": {"height_A": 0.01, "neighbours_A": {"Mo": [2.62, 2.62, 2.77, 2.8, 2.81, 2.99, 2.99, 3.32, 3.33]}, "next_atom_beyond_those_A": 3.83, "Voronoi_volume_A3": 20.7, "Bader_charge_e": -0.19}, "top_over_its_two_ends_eV": {"r²SCAN": [0.99, 0.99]}, "top_over_the_lowest_form_eV": {"r²SCAN": 2.13}}, {"hop": 3, "between_forms": ["A", "E"], "atoms_that_move_A": [["Mo", 2.66], ["In", 0.92]], "In_at_the_top": {"height_A": 0.93, "neighbours_A": {"Mo": [2.67, 2.71, 2.84, 2.84, 2.89, 3.0, 3.02, 3.08, 3.08, 3.27, 3.28, 3.31]}, "next_atom_beyond_those_A": 3.56, "Voronoi_volume_A3": 18.8, "Bader_charge_e": -0.15}, "top_over_its_two_ends_eV": {"r²SCAN": [2.26, 0.74]}, "top_over_the_lowest_form_eV": {"r²SCAN": 2.26}}, {"hop": 4, "between_forms": ["E", "F"], "atoms_that_move_A": [["Mo", 2.43]], "Mo_at_the_top": {"height_A": 1.0, "neighbours_A": {"Mo": [2.57, 2.71, 2.74, 2.79, 3.02, 3.06, 3.2, 3.23, 3.27]}, "next_atom_beyond_those_A": 3.56, "Voronoi_volume_A3": 20.8, "Bader_charge_e": 0.15}, "top_over_its_two_ends_eV": {"r²SCAN": [0.79, 0.71]}, "top_over_the_lowest_form_eV": {"r²SCAN": 2.31}}, {"hop": 5, "between_forms": ["one that isn't listed", "F"], "atoms_that_move_A": [["Mo", 3.13]], "Mo_at_the_top": {"height_A": 1.32, "neighbours_A": {"Mo": [2.43, 2.63, 2.68, 2.69, 2.81]}, "next_atom_beyond_those_A": 3.23, "Voronoi_volume_A3": 19.6, "Bader_charge_e": 0.09}, "top_over_the_lowest_form_eV": {"r²SCAN": 2.34}}, {"hop": 6, "between_forms": ["one that isn't listed", "one that isn't listed"], "atoms_that_move_A": [["Mo", 2.42]], "Mo_at_the_top": {"height_A": 2.0, "neighbours_A": {"Mo": [2.58, 2.63, 2.64, 2.68, 2.69, 2.77]}, "next_atom_beyond_those_A": 3.26, "Voronoi_volume_A3": 18.9, "Bader_charge_e": 0.04}, "top_over_the_lowest_form_eV": {"r²SCAN": 2.36}}, {"hop": 7, "between_forms": ["one that isn't listed", "one that isn't listed"], "atoms_that_move_A": [["Mo", 2.6]], "Mo_at_the_top": {"height_A": 1.65, "neighbours_A": {"Mo": [2.59, 2.61, 2.67, 2.67, 2.82, 2.85, 2.88, 2.96, 2.96]}, "next_atom_beyond_those_A": 3.59, "Voronoi_volume_A3": 18.3, "Bader_charge_e": 0.04}, "top_over_the_lowest_form_eV": {"r²SCAN": 2.42}}, {"hop": 8, "between_forms": ["D", "E"], "atoms_that_move_A": [["Mo", 2.53]], "Mo_at_the_top": {"height_A": 0.61, "neighbours_A": {"Mo": [2.48, 2.61, 2.73, 2.75, 2.92], "In": [2.93]}, "next_atom_beyond_those_A": 3.22, "Voronoi_volume_A3": 20.5, "Bader_charge_e": 0.1}, "top_over_its_two_ends_eV": {"r²SCAN": [1.3, 0.92]}, "top_over_the_lowest_form_eV": {"r²SCAN": 2.45}}], "lowest_route_along_[001]": {"hops_in_a_repeat": 19, "repeat_A": {"[001]": 3.15, "[1-30]": 0.0}, "highest_hop": 4, "migration_barrier_eV": {"r²SCAN": 2.31, "PBEsol": 2.37, "RPBE": 2.27}}, "lowest_route_along_[1-30]": {"hops_in_a_repeat": 14, "repeat_A": {"[001]": 1.57, "[1-30]": 4.98}, "highest_hop": 8, "migration_barrier_eV": {"r²SCAN": 2.45, "PBEsol": 2.51, "RPBE": 2.41}}}, {"defect": "In as an interstitial, or on a site beside an interstitial Mo atom", "searched": {"PET-MAD": {"starts": 159, "forms": 52, "paths": 945}, "r²SCAN": {"forms": 12, "paths": 4, "further_tops_looked_at": 32}}, "forms": [{"form": "A", "In": {"height_A": 1.04, "neighbours_A": {"Mo": [2.71, 2.78, 2.82, 2.91, 2.96, 2.97, 3.01, 3.11, 3.11, 3.18, 3.26, 3.27, 3.36]}, "next_atom_beyond_those_A": 3.79, "Voronoi_volume_A3": 18.9, "from_the_nearest_Mo_site_A": 0.27, "Bader_charge_e": -0.08}, "Mo_atom_farthest_off_a_site": {"height_A": 0.01, "neighbours_A": {"Mo": [2.43, 2.46, 2.49, 2.51, 2.73, 2.75, 3.06], "In": [3.01]}, "next_atom_beyond_those_A": 3.24, "Voronoi_volume_A3": 15.8, "from_the_nearest_Mo_site_A": 1.71}, "In_to_that_A": 3.01, "host_atoms_well_off_their_sites": 3, "over_the_lowest_form_eV": {"r²SCAN": 0.0}}, {"form": "B", "In": {"height_A": 0.13, "neighbours_A": {"Mo": [2.69, 2.72, 2.77, 2.79, 2.87, 2.89, 2.9, 3.04, 3.07, 3.14, 3.27]}, "next_atom_beyond_those_A": 3.41, "Voronoi_volume_A3": 17.9, "from_the_nearest_Mo_site_A": 0.38, "Bader_charge_e": -0.07}, "Mo_atom_farthest_off_a_site": {"height_A": 0.05, "neighbours_A": {"Mo": [2.41, 2.42, 2.49, 2.52, 2.77, 2.85, 2.87, 2.93]}, "next_atom_beyond_those_A": 3.3, "Voronoi_volume_A3": 15.6, "from_the_nearest_Mo_site_A": 1.57}, "In_to_that_A": 5.17, "host_atoms_well_off_their_sites": 2, "over_the_lowest_form_eV": {"r²SCAN": 0.35}}, {"form": "C", "In": {"height_A": 0.0, "neighbours_A": {"Mo": [2.69, 2.7, 2.83, 2.84, 2.96, 2.96, 3.06, 3.08, 3.15, 3.16, 3.2, 3.22, 3.42, 3.44]}, "next_atom_beyond_those_A": 4.02, "Voronoi_volume_A3": 18.4, "from_the_nearest_Mo_site_A": 0.16, "Bader_charge_e": -0.03}, "Mo_atom_farthest_off_a_site": {"height_A": 0.01, "neighbours_A": {"Mo": [2.42, 2.43, 2.49, 2.5, 2.74, 2.76, 2.94, 2.96]}, "next_atom_beyond_those_A": 3.27, "Voronoi_volume_A3": 15.5, "from_the_nearest_Mo_site_A": 1.69}, "In_to_that_A": 4.47, "host_atoms_well_off_their_sites": 3, "over_the_lowest_form_eV": {"r²SCAN": 0.38}}, {"form": "D", "In": {"height_A": 0.58, "neighbours_A": {"Mo": [2.6, 2.6, 2.64, 2.68, 2.73, 2.85, 2.89, 2.91, 2.91, 3.07]}, "next_atom_beyond_those_A": 3.7, "Voronoi_volume_A3": 16.3, "from_the_nearest_Mo_site_A": 1.3, "Bader_charge_e": -0.27}, "Mo_atom_farthest_off_a_site": {"height_A": 0.99, "neighbours_A": {"Mo": [2.42, 2.48, 2.54, 2.56, 2.77, 2.93], "In": [2.6]}, "next_atom_beyond_those_A": 3.27, "Voronoi_volume_A3": 16.0, "from_the_nearest_Mo_site_A": 1.44}, "In_to_that_A": 2.6, "host_atoms_well_off_their_sites": 1, "over_the_lowest_form_eV": {"r²SCAN": 0.91}}, {"form": "E", "In": {"height_A": 1.24, "neighbours_A": {"Mo": [2.53, 2.53, 2.67, 2.74, 2.75, 2.75, 2.85, 2.87, 2.91]}, "next_atom_beyond_those_A": 3.36, "Voronoi_volume_A3": 16.2, "from_the_nearest_Mo_site_A": 0.93, "Bader_charge_e": -0.32}, "Mo_atom_farthest_off_a_site": {"height_A": 0.31, "neighbours_A": {"Mo": [2.4, 2.47, 2.56, 2.64, 2.66, 2.67, 2.83], "In": [2.53]}, "next_atom_beyond_those_A": 3.07, "Voronoi_volume_A3": 14.4, "from_the_nearest_Mo_site_A": 1.68}, "In_to_that_A": 2.53, "host_atoms_well_off_their_sites": 1, "over_the_lowest_form_eV": {"r²SCAN": 1.14}}], "lowest_form_over_the_lowest_state_of_In_here_eV": {"r²SCAN": 1.97, "PBEsol": 1.9, "RPBE": 1.82}, "main_hops": [{"hop": 1, "between_forms": ["B", "E"], "atoms_that_move_A": [["Mo", 2.3], ["In", 2.21], ["Mo", 1.77], ["Mo", 1.62], ["Mo", 0.93]], "In_at_the_top": {"height_A": 0.94, "neighbours_A": {"Mo": [2.58, 2.61, 2.62, 2.62, 2.63, 2.77, 2.77]}, "next_atom_beyond_those_A": 3.09, "Voronoi_volume_A3": 16.8, "Bader_charge_e": -0.33}, "top_over_its_two_ends_eV": {"r²SCAN": [0.93, 0.14]}, "top_over_the_lowest_form_eV": {"r²SCAN": 1.28}}, {"hop": 2, "between_forms": ["B", "E"], "atoms_that_move_A": [["In", 2.69], ["Mo", 2.46], ["Mo", 1.74], ["Mo", 1.73], ["Mo", 1.11]], "In_at_the_top": {"height_A": 0.94, "neighbours_A": {"Mo": [2.58, 2.61, 2.62, 2.63, 2.63, 2.77, 2.77]}, "next_atom_beyond_those_A": 3.1, "Voronoi_volume_A3": 16.8, "Bader_charge_e": -0.33}, "top_over_its_two_ends_eV": {"r²SCAN": [0.94, 0.15]}, "top_over_the_lowest_form_eV": {"r²SCAN": 1.29}}, {"hop": 3, "between_forms": ["one that isn't listed", "E"], "atoms_that_move_A": [["Mo", 2.04], ["In", 1.97], ["Mo", 1.26], ["Mo", 1.19]], "In_at_the_top": {"height_A": 0.97, "neighbours_A": {"Mo": [2.59, 2.62, 2.64, 2.68, 2.7, 2.85, 2.99, 3.12]}, "next_atom_beyond_those_A": 3.3, "Voronoi_volume_A3": 17.4, "Bader_charge_e": -0.09}, "top_over_the_lowest_form_eV": {"r²SCAN": 1.46}}, {"hop": 4, "between_forms": ["C", "D"], "atoms_that_move_A": [["Mo", 2.92], ["In", 2.83], ["Mo", 2.42], ["Mo", 1.62], ["Mo", 1.43]], "In_at_the_top": {"height_A": 0.01, "neighbours_A": {"Mo": [2.55, 2.56, 2.56, 2.56, 2.63, 2.63, 2.74, 2.74]}, "next_atom_beyond_those_A": 3.36, "Voronoi_volume_A3": 15.1, "Bader_charge_e": -0.45}, "top_over_its_two_ends_eV": {"r²SCAN": [1.13, 0.6]}, "top_over_the_lowest_form_eV": {"r²SCAN": 1.5}}], "lowest_route_along_[001]": {"hops_in_a_repeat": 6, "repeat_A": {"[001]": 3.15, "[1-30]": 0.0}, "highest_hop": 2, "migration_barrier_eV": {"r²SCAN": 1.29, "PBEsol": 1.24, "RPBE": 1.19}}, "lowest_route_along_[1-30]": {"hops_in_a_repeat": 6, "repeat_A": {"[001]": 1.58, "[1-30]": 4.98}, "highest_hop": 4, "migration_barrier_eV": {"r²SCAN": 1.5, "PBEsol": 1.43, "RPBE": 1.43}}}], "result": {"in the perfect crystal": {"carried_in_r²SCAN_by": "In in place of Mo, with one Mo vacancy", "activation_energy_eV": {"r²SCAN": 4.1, "PBEsol": 3.94, "RPBE": 3.66}}, "along [001]": {"carried_in_r²SCAN_by": "In as an interstitial, or on a site beside an interstitial Mo atom", "activation_energy_eV": {"r²SCAN": 3.26, "PBEsol": 3.13, "RPBE": 3.01}}, "along [1-30]": {"carried_in_r²SCAN_by": "In as an interstitial, or on a site beside an interstitial Mo atom", "activation_energy_eV": {"r²SCAN": 3.47, "PBEsol": 3.33, "RPBE": 3.26}}, "segregation_energy_eV_negative_if_bound": {"r²SCAN": -0.61, "PBEsol": -0.59, "RPBE": -0.62}, "easiest_top_over_the_lowest_state_in_the_perfect_crystal_eV": {"r²SCAN": 2.65, "PBEsol": 2.54, "RPBE": 2.39}, "easiest_direction_less_the_perfect_crystal_eV": {"r²SCAN": -0.85, "PBEsol": -0.81, "RPBE": -0.65}, "agreement": "The methods agree on the sign. In r²SCAN, PBEsol and RPBE the activation energy is lower along the boundary. They span 0.20 eV, or 24% of the largest.", "with_the_segregation_energy_counted": {"about": "That difference plus the segregation energy is the change in the activation energy of the flux of In, while it's dilute and in equilibrium with the perfect crystal. A strongly bound one soon fills its sites, and then gains less.", "easiest_direction_less_the_perfect_crystal_eV": {"r²SCAN": -1.45, "PBEsol": -1.4, "RPBE": -1.27}, "agreement": "The methods agree on the sign. In r²SCAN, PBEsol and RPBE that flux has a lower activation energy along the boundary. They span 0.18 eV, or 12% of the largest."}, "log10_rates": {"about": "The common logarithm of (kT/h) exp(−E/kT), per second, with that activation energy as E. The prefactor is assumed, and entropies and correlation are left out, so it may be off by a few powers of ten.", "at_100_C": {"easiest direction": {"r²SCAN": -31.1, "PBEsol": -29.4, "RPBE": -27.8, "spread": 3.3}, "perfect crystal": {"r²SCAN": -42.5, "PBEsol": -40.3, "RPBE": -36.5, "spread": 6.0}}, "at_400_C": {"easiest direction": {"r²SCAN": -11.3, "PBEsol": -10.3, "RPBE": -9.4, "spread": 1.9}, "perfect crystal": {"r²SCAN": -17.5, "PBEsol": -16.4, "RPBE": -14.3, "spread": 3.2}}}}, "structures": {"of": "In as an interstitial, or on a site beside an interstitial Mo atom, at the boundary, relaxed in r²SCAN", "cell_A": [[7.8769, 4.9818, 0.0], [-7.8769, 4.9818, 0.0], [0.0, 0.0, 26.3914]], "boundary_at_z_A": 13.2, "symbols": "Mo Mo Mo Mo Mo Mo Mo Mo Mo Mo Mo Mo Mo Mo Mo Mo Mo Mo Mo Mo Mo Mo Mo Mo Mo Mo Mo Mo Mo Mo Mo Mo Mo Mo Mo Mo Mo Mo Mo Mo Mo Mo Mo Mo Mo Mo Mo Mo Mo Mo Mo Mo Mo Mo Mo Mo Mo Mo Mo Mo Mo Mo Mo Mo Mo Mo Mo Mo Mo Mo Mo Mo Mo Mo Mo Mo Mo Mo Mo Mo Mo Mo Mo Mo Mo Mo Mo Mo Mo Mo Mo Mo Mo Mo Mo Mo Mo Mo Mo Mo Mo Mo Mo Mo Mo Mo Mo Mo Mo Mo Mo Mo Mo Mo Mo Mo Mo Mo Mo Mo Mo Mo Mo Mo Mo Mo Mo Mo Mo Mo In", "lowest_form_A": [[-3.15, 9.43, 0.0], [-3.57, 6.48, 1.19], [-2.73, 6.48, 25.2], [0.0, 9.43, 0.0], [-0.42, 6.48, 1.19], [0.42, 6.48, 25.2], [1.58, 4.44, 0.0], [1.15, 1.5, 1.19], [2.0, 1.5, 25.2], [3.15, 9.43, 0.0], [2.73, 6.48, 1.19], [3.57, 6.48, 25.2], [6.3, 9.43, 0.0], [5.88, 6.48, 1.19], [6.72, 6.48, 25.2], [-1.92, 8.48, 2.09], [-1.95, 5.47, 3.08], [-3.54, 7.48, 4.08], [-1.97, 9.47, 5.05], [-1.99, 6.48, 6.03], [-3.59, 8.49, 7.03], [-3.61, 5.49, 8.0], [-2.05, 7.5, 8.96], [-0.44, 9.5, 10.01], [-3.68, 6.53, 10.88], [-1.98, 8.49, 11.95], [-0.02, 6.23, 13.19], [-1.08, 8.43, 14.4], [-2.65, 6.42, 15.38], [-2.68, 9.45, 16.35], [-1.12, 7.49, 17.41], [-2.7, 5.47, 18.36], [-2.72, 8.46, 19.34], [-1.16, 6.47, 20.36], [-1.17, 9.46, 21.34], [-2.76, 7.48, 22.31], [-4.35, 5.46, 23.31], [-1.23, 8.48, 24.3], [1.24, 8.48, 2.09], [1.2, 5.47, 3.08], [-0.38, 7.48, 4.08], [1.18, 9.47, 5.06], [1.16, 6.48, 6.03], [-0.43, 8.49, 7.04], [-0.45, 5.47, 7.98], [1.13, 7.49, 8.98], [2.67, 9.48, 10.04], [-0.55, 6.48, 10.77], [1.07, 8.44, 11.99], [2.38, 5.76, 13.46], [2.01, 8.46, 14.43], [0.55, 6.44, 15.62], [0.44, 9.46, 16.38], [2.05, 7.48, 17.42], [0.45, 5.46, 18.42], [0.43, 8.47, 19.36], [1.99, 6.47, 20.36], [1.98, 9.46, 21.34], [0.39, 7.47, 22.31], [-1.2, 5.46, 23.31], [1.92, 8.48, 24.31], [2.81, 3.5, 2.09], [2.78, 0.49, 3.08], [1.19, 2.5, 4.08], [2.76, 4.49, 5.06], [2.73, 1.5, 6.04], [1.14, 3.5, 7.05], [1.13, 0.52, 8.04], [2.68, 2.51, 9.0], [4.28, 4.52, 10.02], [1.11, 1.53, 11.02], [2.73, 3.53, 11.92], [5.5, 0.73, 12.9], [3.75, 3.39, 14.37], [2.04, 1.4, 15.44], [2.12, 4.46, 16.43], [3.61, 2.48, 17.39], [2.02, 0.5, 18.38], [2.01, 3.48, 19.36], [3.56, 1.49, 20.36], [3.55, 4.48, 21.34], [1.96, 2.49, 22.31], [0.38, 0.48, 23.3], [3.49, 3.49, 24.3], [4.39, 8.48, 2.09], [4.35, 5.47, 3.09], [2.77, 7.48, 4.08], [4.32, 9.47, 5.05], [4.31, 6.48, 6.04], [2.72, 8.48, 7.05], [2.71, 5.48, 8.03], [4.27, 7.48, 9.01], [5.77, 9.45, 9.99], [2.67, 6.43, 10.98], [4.08, 8.37, 12.04], [4.95, 5.58, 13.24], [5.17, 8.49, 14.46], [3.69, 6.52, 15.5], [3.6, 9.48, 16.38], [5.19, 7.46, 17.4], [3.61, 5.47, 18.39], [3.59, 8.48, 19.36], [5.15, 6.47, 20.36], [5.13, 9.46, 21.33], [3.54, 7.48, 22.31], [1.95, 5.46, 23.31], [5.07, 8.48, 24.3], [7.54, 8.48, 2.09], [7.5, 5.47, 3.08], [5.92, 7.48, 4.08], [7.48, 9.47, 5.05], [7.46, 6.48, 6.04], [5.87, 8.48, 7.04], [5.86, 5.5, 8.03], [7.42, 7.48, 9.0], [8.96, 9.48, 10.04], [5.88, 6.49, 11.01], [7.2, 8.52, 11.87], [7.88, 5.54, 13.2], [2.9, 0.63, 13.13], [6.75, 6.47, 15.39], [6.76, 9.46, 16.41], [8.34, 7.48, 17.35], [6.74, 5.48, 18.36], [6.74, 8.47, 19.36], [8.29, 6.47, 20.33], [8.28, 9.45, 21.35], [6.69, 7.48, 22.31], [5.1, 5.46, 23.32], [8.22, 8.47, 24.31], [8.53, 8.47, 14.24]], "top_of_the_easiest_route_A": [[-3.15, 9.43, 0.0], [-3.57, 6.48, 1.19], [-2.73, 6.48, 25.2], [0.0, 9.43, 0.0], [-0.42, 6.48, 1.19], [0.42, 6.48, 25.2], [1.58, 4.44, 0.0], [1.15, 1.5, 1.19], [2.0, 1.5, 25.2], [3.15, 9.43, 0.0], [2.73, 6.48, 1.19], [3.57, 6.48, 25.2], [6.3, 9.43, 0.0], [5.88, 6.48, 1.19], [6.72, 6.48, 25.2], [-1.9, 8.48, 2.09], [-1.93, 5.47, 3.08], [-3.5, 7.48, 4.08], [-1.93, 9.47, 5.05], [-1.94, 6.49, 6.04], [-3.52, 8.48, 7.04], [-3.52, 5.5, 8.02], [-1.95, 7.5, 9.0], [-0.41, 9.5, 10.0], [-3.5, 6.48, 10.98], [-2.07, 8.44, 11.99], [-1.5, 5.59, 13.2], [-1.32, 8.42, 14.47], [-2.77, 6.44, 15.38], [-2.76, 9.44, 16.42], [-1.21, 7.43, 17.39], [-2.79, 5.46, 18.33], [-2.78, 8.46, 19.37], [-1.22, 6.46, 20.36], [-1.22, 9.46, 21.34], [-2.8, 7.48, 22.32], [-4.37, 5.47, 23.31], [-1.25, 8.48, 24.31], [1.25, 8.48, 2.09], [1.23, 5.47, 3.08], [-0.35, 7.48, 4.08], [1.22, 9.47, 5.06], [1.22, 6.48, 6.03], [-0.37, 8.48, 7.04], [-0.36, 5.5, 8.03], [1.2, 7.48, 8.99], [2.76, 9.5, 10.03], [-0.35, 6.5, 11.0], [1.11, 8.45, 11.81], [1.5, 5.47, 13.14], [2.79, 7.72, 13.68], [0.39, 6.5, 15.33], [0.34, 9.45, 16.63], [1.96, 7.49, 17.35], [0.36, 5.49, 18.35], [0.37, 8.45, 19.4], [1.93, 6.48, 20.33], [1.93, 9.46, 21.35], [0.35, 7.47, 22.32], [-1.22, 5.46, 23.31], [1.9, 8.48, 24.31], [2.83, 3.5, 2.08], [2.8, 0.49, 3.08], [1.23, 2.5, 4.08], [2.8, 4.49, 5.05], [2.79, 1.5, 6.04], [1.22, 3.5, 7.04], [1.21, 0.52, 8.03], [2.77, 2.5, 9.02], [4.32, 4.49, 10.01], [1.18, 1.51, 11.03], [2.71, 3.45, 11.98], [3.56, 0.73, 13.3], [3.56, 3.51, 14.42], [2.05, 1.65, 15.57], [1.92, 4.53, 16.39], [3.54, 2.5, 17.41], [1.96, 0.5, 18.41], [1.94, 3.5, 19.36], [3.51, 1.49, 20.35], [3.5, 4.48, 21.35], [1.93, 2.5, 22.32], [0.35, 0.48, 23.32], [3.47, 3.49, 24.31], [4.4, 8.48, 2.09], [4.38, 5.47, 3.08], [2.8, 7.49, 4.08], [4.38, 9.47, 5.05], [4.37, 6.48, 6.03], [2.78, 8.49, 7.04], [2.78, 5.49, 8.01], [4.34, 7.5, 8.97], [5.94, 9.51, 9.97], [2.78, 6.47, 10.96], [4.41, 8.56, 11.89], [4.53, 5.56, 13.1], [5.37, 8.38, 14.34], [3.61, 6.35, 15.5], [3.52, 9.42, 16.29], [5.13, 7.48, 17.38], [3.52, 5.47, 18.39], [3.52, 8.47, 19.34], [5.08, 6.48, 20.36], [5.08, 9.46, 21.33], [3.5, 7.48, 22.3], [1.93, 5.47, 23.3], [5.05, 8.48, 24.3], [7.55, 8.48, 2.09], [7.53, 5.47, 3.08], [5.95, 7.48, 4.08], [7.53, 9.48, 5.06], [7.52, 6.48, 6.04], [5.94, 8.49, 7.02], [5.93, 5.49, 8.0], [7.53, 7.49, 8.99], [9.09, 9.5, 10.01], [5.84, 6.53, 10.84], [7.48, 8.53, 11.92], [7.1, 5.92, 12.8], [8.35, 8.4, 14.38], [6.74, 6.39, 15.41], [6.71, 9.47, 16.33], [8.26, 7.5, 17.41], [6.67, 5.48, 18.41], [6.67, 8.48, 19.33], [8.24, 6.48, 20.36], [8.23, 9.46, 21.33], [6.65, 7.48, 22.31], [5.08, 5.47, 23.32], [8.2, 8.48, 24.3], [1.12, -0.29, 14.14]]}, "notes_on_the_results": {"doubts": ["For In as an interstitial, or on a site beside an interstitial Mo atom, at the boundary: its highest hop along [001] moves 5 atoms at once, by 9.7 Å in all, in a cell only 9.3 Å wide, so its barrier may depend on that width.", "For In as an interstitial, or on a site beside an interstitial Mo atom, at the boundary: its highest hop along [1-30] moves 5 atoms at once, by 11.2 Å in all, in a cell only 9.3 Å wide, so its barrier may depend on that width."]}, "run_times": ["search for forms and paths on the learned potential PET-MAD, 28 runs (127 to 131 atoms): 2 to 2,597 s each on 8 vCPUs (AMD EPYC, Intel Xeon).", "search for forms and paths on the learned potential PET-MAD, 2 runs (129 to 131 atoms): 2,065 to 3,428 s each on 16 vCPUs (AMD EPYC).", "force constants on the learned potential PET-MAD, from which DFT's optimiser starts, 20 runs (129 to 131 atoms): 26 to 183 s each on 8 vCPUs (AMD EPYC, Intel Xeon).", "r²SCAN relaxations of forms, paths and saddles in the DFT code, 29 runs (129 to 131 atoms): 11 to 224 s each on one H100.", "r²SCAN single point, with a search for lower electronic states, in the DFT code, 30 runs (127 to 131 atoms): 32 to 59 s each on one H100.", "PBEsol stresses of the perfect crystal, for its lattice, in the DFT code (1 atoms): 5 s on 16 vCPUs (AMD EPYC).", "PBEsol single point, with a search for lower electronic states, in the DFT code, 14 runs (127 to 131 atoms): 20 to 38 s each on one H100.", "RPBE stresses of the perfect crystal, for its lattice, in the DFT code (1 atoms): 4 s on 16 vCPUs (AMD EPYC).", "RPBE single point, with a search for lower electronic states, in the DFT code, 14 runs (127 to 131 atoms): 16 to 25 s each on one H100.", "r²SCAN single point, with a search for lower electronic states, in the DFT code, 2 runs (128 to 130 atoms): 265 to 606 s each on 16 vCPUs (AMD EPYC).", "PBEsol single point, with a search for lower electronic states, in the DFT code, 2 runs (128 to 130 atoms): 143 to 260 s each on 16 vCPUs (AMD EPYC).", "RPBE single point, with a search for lower electronic states, in the DFT code, 2 runs (128 to 130 atoms): 108 to 254 s each on 16 vCPUs (AMD EPYC).", "r²SCAN relaxations of forms, paths and saddles in the DFT code, 5 runs (127 to 128 atoms): 353 to 1,142 s each on 8 vCPUs (AMD EPYC 9755)."]}